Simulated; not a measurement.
{"formula": "Li3BN2", "space_group": "P2_1/c", "property": "spin–orbit splittings at the band edges", "method": {"name": "r²SCAN with spin–orbit coupling", "program": "dft", "known_error": "In our tests on 11 semiconductors with no atom heavier than tellurium, r²SCAN's split-off energies were typically 5% under the measured ones (in Carrier and Wei, arXiv:cond-mat/0403409), while its gaps are usually too narrow, and its spin splittings have had only one test against measurement (Sakano et al., arXiv:1205.3005)."}, "notes": ["The bands, and so the gap, were made self-consistent with spin–orbit coupling, with no atom moved.", "The crystal has an inversion, which with time reversal keeps every level twofold, so no band's spins are split.", "Coordinates of k are in the reciprocal axes of the conventional cell.", "The remaining notes are on the crystal's structure and ground state.", "The gap in r²SCAN is typically 20 to 30% too narrow, by our tests."], "structure": {"cell": {"a": 5.105, "b": 7.039, "c": 6.722, "beta": 112.85}, "sites": [["Li", "4e", 0.2428, 0.2078, 0.3136], ["Li", "4e", 0.2487, 0.5126, 0.1247], ["Li", "4e", 0.2503, 0.5167, 0.5012], ["B", "4e", 0.2851, 0.6803, 0.8239], ["N", "4e", 0.0652, 0.5618, 0.7813], ["N", "4e", 0.4938, 0.2032, 0.1338]], "relaxed_in": "r²SCAN", "starting_structure": "a calculated one from the Materials Project"}, "values": {"r²SCAN_gap_without_the_coupling_eV": 4.0, "r²SCAN_gap_with_the_coupling_eV": 4.0, "valence_top_at": "zone-boundary point k = (0.5, 0, 0)", "conduction_bottom_at": "Γ", "valence_spin_splitting_meV": 0, "valence_spin_splitting_coefficient_α_eV_Å": 0, "conduction_spin_splitting_meV": 0, "conduction_spin_splitting_coefficient_α_eV_Å": 0}, "ground_state": {"method": "r²SCAN", "program": "dft", "energy_above_hull_meV_per_atom": 0, "magnetic_order": "none"}, "notes_on_the_results": {"notes": ["Without the coupling, neither edge is a threefold level that lies clear of the other bands, so no split-off energy is given."]}, "run_times": {"this_property": ["r²SCAN+SOC single point with band energies (24 atoms, 48 k-points, with a search for the band edges over many further k-points): 11 s on 16 vCPUs (AMD EPYC)."]}}